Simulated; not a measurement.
{"formula": "InSiTe", "space_group": "R-3m", "property": "electric field gradients and quadrupole couplings", "method": {"name": "r²SCAN+rVV10", "program": "dft", "known_error": "In our tests on 74 crystals, 83 quadrupole couplings of various elements lay typically 10% from the measured ones, and within 25% four times in five, though small ones can be far off."}, "notes": ["The gradients are for atoms at rest. Vzz is the tensor's principal value of largest size. A coupling is the size of eQVzz/h, for the isotope's tabulated quadrupole moment Q (Stone, IAEA, INDC(NDS)-0833, 2021).", "Spin–orbit coupling is left out, which can move the gradients at and beside In and Te. In our tests it moved some heavy elements' by next to nothing, and Bi's in Bi₂Se₃ by over half.", "The remaining notes are on the crystal's structure and ground state.", "Without spin–orbit coupling, a narrow gap in r²SCAN+rVV10 of a compound of Sb, Te, Hg or Tl can be too wide as well as too narrow.", "With spin–orbit coupling a gap in r²SCAN+rVV10 is usually too narrow, so it needn't be nearer the real one than the gap without."], "caution": "The crystal's structure or ground state is in some doubt; see the notes after the results.", "structure": {"cell": {"a": 4.104, "c": 36.788}, "sites": [["In", "6c", 0, 0, 0.2463], ["Si", "6c", 0, 0, 0.1761], ["Te", "6c", 0, 0, 0.3799]], "relaxed_in": "r²SCAN+rVV10", "starting_structure": "a guess, made by putting other elements into a structure that a learned potential had relaxed, and scaling its cell"}, "values": {"sites": {"In": {"Vzz_1e21_V_per_m2": -14.6, "asymmetry": 0.0, "Vzz_axis": "along c (towards a neighbouring Si)", "isotope": "115In", "quadrupole_coupling_size_MHz": 273, "highest_NQR_line_MHz": 45.5}, "Si": {"Vzz_1e21_V_per_m2": -1.03, "asymmetry": 0.0}, "Te": {"Vzz_1e21_V_per_m2": -1.07, "asymmetry": 0.0}}}, "ground_state": {"method": "r²SCAN+rVV10", "program": "dft", "energy_above_hull_meV_per_atom": 100, "magnetic_order": "none"}, "notes_on_the_results": {"notes": ["By Löwdin's projections, In's p orbital along the axis of Vzz holds 0.70 electrons, and the two across it 0.55 each on average. These counts move charge from anions to cations, so they compare only between sites with like neighbours, and to about 0.03 electron. In our tests an imbalance of under 0.2 electron followed the gradient poorly.", "The remaining notes are on the crystal's structure and ground state.", "The crystal's relaxation moved far from the starting structure."]}, "run_times": {"this_property": ["r²SCAN+rVV10 single point with electric field gradients (6 atoms, 256 k-points): 10 s on 4 vCPUs (AMD EPYC).", "r²SCAN+rVV10 single point (6 atoms, 256 k-points): 12 s on 4 vCPUs (AMD EPYC).", "Together these used 88 vCPU-seconds."]}}